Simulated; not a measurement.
{"material": "amorphous La₀.₇Al₀.₃O₁.₅ on 4H-SiC", "family": "amorphous insulators on GaN and silicon carbide", "design": {"channel": "4H-SiC", "host": "La", "guest": "Al", "share": 0.3, "nitrogen": 0}, "what": "band alignment of amorphous La₀.₇Al₀.₃O₁.₅ on 4H-SiC(0001)", "method": "The line-up is the mean of 10 stacks in r²SCAN, and the insulator's edges are the median of 6 vibrating cells in dielectric-dependent PBE0. All were quenched with the learned potential PET-MAD. The channel's edges are HSE06's, with spin–orbit coupling. The code is our DFT code, but for the channel's lattice and spin–orbit shift and the permittivity, which are VASP's. The interfaces are abrupt, with no interlayer. A stack has a gap if r²SCAN gives it over 0.3 eV at its one k-point. The others are averaged in, and the barriers are unsound if they are the majority. The optical permittivity is from r²SCAN in VASP.", "check_against_measurements": {"summary": "Barriers for holes were compared with 18 photoemission values from three groups, mostly of simple oxides on GaN. A change of insulator within one group's values was 0.63 eV off, against 1.03 eV for predicting no change, but among the metal oxides alone it was hardly better than predicting no change. Barriers for electrons failed the same check (1.6 eV off, no better than no change), and oxynitrides, the interface's own dipole and the other properties are unchecked.", "properties": {"barrier for holes": {"bar": "missed, with an error in a change of 0.63 eV, where 0.5 was allowed and predicting no change gives 1.03", "least_change_taken_as_resolved": "0.65 eV"}}, "failed": {"barrier for electrons": "an error in a change of 1.63 eV, against a bar of 0.50 and 1.60 for predicting no change"}}, "known_limit": "Against 12 measured cases on GaN and SiC, ten of this method's conduction edges were within about 0.8 eV, as often high as low. MgO's was about 3 eV too low, and that of an oxide of Al and Ti 1.5 eV too high. So a change in the barrier for electrons between insulators was no better than predicting none.", "caveats": ["By our own rule, a cell is partly crystallised if its cations' strongest Bragg peak is over half a perfect crystal's. Glassy ones have 0.15 to 0.4 of it, and some lie between.", "The hybrid's gaps of these glasses can miss those of real films by about 2 eV either way. Silica's is 9.9 eV against a measured 8.9 (Afanas'ev and Stesmans, 2000), and MgO's barriers on GaN are 2.3 eV for holes and 0.1 for electrons, against a measured 1.2 and 2.8 (Supardan and colleagues, 2019)."], "percent_of_stacks_with_a_gap": 100.0, "channel_gap_ev": 3.137, "values": {"electron_barrier_ev": 0.411, "hole_barrier_ev": 1.958, "insulator_gap_ev": 5.506, "density_g_cm3": 5.406, "optical_permittivity": 3.782}, "standard_errors_of_sampling": {"electron_barrier_ev": 0.128, "hole_barrier_ev": 0.119, "insulator_gap_ev": 0.126, "density_g_cm3": 0.049, "optical_permittivity": 0.034}, "partly_crystallised_but_counted_with_the_rest": {"stacks": "0 of 10", "cells_of_the_glass": "0 of 6"}, "definitions": "The barrier for holes is the channel's valence edge less the insulator's, and that for electrons is the insulator's conduction edge less the channel's. By our own rule, the glass's valence edge passes over one filled level for every 20 anions, which in oxides usually puts it 0.2 to 0.7 eV under the highest, and with nitrogen can put it further. Its conduction edge passes over up to as many empty levels that are spread over fewer than ten atoms.", "run_times": ["r²SCAN and HSE06 on the channel's crystal in our DFT code (8 atoms): 8 s on 16 vCPUs (Intel Xeon).", "melt, quench and vibrations of the glass with PET-MAD, 6 runs (100 atoms): 1,392 to 1,941 s each on 4 vCPUs (AMD EPYC).", "r²SCAN relaxation of the glass in our DFT code, 6 runs (100 atoms): 110 to 1,092 s each on 16 vCPUs (AMD EPYC, Intel Xeon).", "levels of the glass in our DFT code, once with HSE06 and twice with dielectric-dependent PBE0, 6 runs (100 atoms): 223 to 820 s each on 16 vCPUs (AMD EPYC, Intel Xeon).", "melt and quench of the insulator on the channel with PET-MAD, 10 runs (270 atoms): 967 to 1,431 s each on 16 vCPUs (AMD EPYC).", "r²SCAN relaxation of the stack in our DFT code, 10 runs (366 atoms): 293 to 808 s each on 16 vCPUs (AMD EPYC, Intel Xeon)."]}